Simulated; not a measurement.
{"formula": "La2Au3Ga4Al", "space_group": "P-4m2", "property": "Bader charges", "method": {"name": "r²SCAN, with Bader's analysis of the density", "program": "our DFT code", "known_error": "In our tests on over 100 crystals, our DFT code's and VASP's mean charges of an element differed by 0.01 e in the median, and by about 0.3 e at most, in perchlorates, where our DFT code's match a calculation with all the electrons."}, "notes": ["Sites are numbered by element in the order of the structure's list, and are given only where an element's atoms differ by 0.05 e or more.", "A Bader charge is not an oxidation state: in a salt it's usually smaller, and in an alloy it also counts how the atoms share the space.", "Our own script averages the atoms' charges, and gives any maximum of the density on a bond between two like atoms of a non-metal or metalloid to those atoms.", "Electrons between the atoms, as in an electride, count as an atom's unless the density has a maximum there.", "The values leave out spin–orbit coupling."], "structure": {"cell": {"a": 4.349, "c": 10.907}, "sites": [["La", "2g", 0, 0.5, 0.2512], ["Au", "1a", 0, 0, 0], ["Au", "2g", 0, 0.5, 0.6309], ["Ga", "1c", 0.5, 0.5, 0.5], ["Ga", "1d", 0, 0, 0.5], ["Ga", "2g", 0, 0.5, 0.8631], ["Al", "1b", 0.5, 0.5, 0]], "relaxed_in": "r²SCAN", "starting_structure": "a calculated one from the Alexandria database"}, "values": {"mean_charges_e": {"La": 1.6, "Au": -1.31, "Ga": -0.06, "Al": 0.97}, "charges_of_unlike_sites_e": {"Au1": -1.24, "Au2": -1.35, "Ga1": 0.34, "Ga2": 0.34, "Ga3": -0.45}, "mean_basin_volumes_Å3": {"La": 22.4, "Au": 25.8, "Ga": 17.6, "Al": 13.3}}, "ground_state": {"method": "r²SCAN", "program": "our DFT code", "energy_above_hull_meV_per_atom": 20, "magnetic_order": "none"}, "run_times": {"this_property": ["Our DFT code, r²SCAN single point with Bader charges (10 atoms, 432 k-points): 43 s on 4 vCPUs (AMD EPYC)."]}}